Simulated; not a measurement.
{"material": "amorphous SiO₂/largely crystalline HfO₂ with an oxide layer of 75% Sn and 25% Tc", "family": "dipole layers between amorphous silica and largely crystalline hafnia", "design": {"dopant": "Tc", "codopant": "Sn", "share": 75}, "added_cations_1e14_per_cm2": {"Sn": 5.44, "Tc": 1.81}, "method": "Learned potentials made this structure. NEP89 quenched the two films, and PET-MAD relaxed them, and then, with every mass set to 25 u, melted the middle of the stack at 5000 K, held it at 3200 K for 4.5 ps, cooled it to 1400 K in 9 ps and then to 100 K, and relaxed it. r²SCAN at 500 eV (PAW, Γ point, dipole correction) then relaxed it for up to 12 steps, towards 0.12 eV/Å. Atoms tagged 0 stayed where the potentials put them, and those tagged 2 moved as one body. The undoped stacks' and crystalline oxides' values were calculated beforehand in the DFT code, with the same PAW files. A threshold shift is the vacuum step of a blank, which is the same stack with a layer of HfO₂, less this stack's. In trials with Tc alone, no chain of bonds joined the silica to the hafnia in 8 of 11 cells. The shift of such a cell is that of two separate faces with the oxide between them, and not of a bonded gate stack.", "check_against_measurements": "This method missed its check: for six elements, differences between mean shifts were 0.32 V off, where 0.25 was allowed and predicting no change gives 0.44. That supports a large change's direction, and not its size. The other quantities are unchecked. No measured shift was compared for Sn. No measured shift was compared for Tc.", "limits": "There is no silicon channel, gate metal or fixed charge, and the layer was put at the interface by hand. The potentials have no explicit long-range electrostatics. PET-MAD's energies favour large dipoles more than r²SCAN's do, so it probably exaggerates differences between layers. The slab's free faces can set its gap. The melt's height is fixed by an assumed volume for each oxide, which the added thickness mostly repeats.", "note": "This is one small glass. Its step scatters from glass to glass by 0.6 to 1.2 V, depending on the layer, so only the mean of many is a prediction. A state's shares are as the DFT code divides it among the atoms, and another division would give other shares.", "zero_of_the_shifts": "The blank only adds HfO₂ to HfO₂, which should shift nothing, yet its vacuum step lies 0.26 ± 0.05 V from that of the stack with no layer, for an unknown cause. So the zero of these shifts is unsure by about that much, and those from the blank were mostly more negative than the measured ones.", "threshold_shift_of_all_cells_V": {"mean": 0.016, "standard_error": 0.079, "cells": 110, "mean_from_the_stack_with_no_layer": 0.303}, "left_out_of_the_mean_because": "the gap was under 0.2 eV", "r2SCAN": {"vacuum_step_hafnia_less_silica_eV": -1.718, "slab_gap_eV": 0.133, "highest_filled_state_shares": {"Si": 0.01, "O": 0.96, "Hf": 0.01, "Sn": 0.02, "Tc": 0.0}, "lowest_empty_state_shares": {"Si": 0.0, "O": 0.46, "Hf": 0.04, "Sn": 0.0, "Tc": 0.5}, "threshold_shift_V": -0.135, "largest_force_left_eV_per_angstrom": 0.413, "dopants": {"Sn": {"effective_coordination_number": 5.01, "oxygen_bond_angstrom": 2.039, "share_of_its_oxygens_on_Si": 0.45, "share_of_its_oxygens_on_Hf": 0.36}, "Tc": {"effective_coordination_number": 4.12, "oxygen_bond_angstrom": 1.768, "share_of_its_oxygens_on_Si": 0.0, "share_of_its_oxygens_on_Hf": 0.67}}, "Si_O_Si_bridges": 43, "oxygens_on_one_Si": 10, "O_O_bonds": 0}, "structure_from_the_learned_potentials": {"cell_angstrom": [10.5, 10.5, 30.0], "elements": "Si Si Si O O O O O Si O O O O O O O O O Si O Si O O O Si O O O O O Si O Si O O Si Si O Si Si Si O O O Si O O O Si O O Si O Si Si O O O O O O O O Si O O O Si Si O Si Si Hf O O Hf Hf O Hf O O O O O O Hf O Hf O Hf Hf O O Hf Hf O O O O Hf O O Hf O O O O Hf Hf Hf O Hf O O O O O Hf O O O O O Hf O Hf Hf O Hf O O O Hf O Hf O O O O O Hf O O O O Sn O Sn O Sn Tc O O O O O O O Sn Tc O O O O Sn O O O O Sn O", "tags": "101000110010010110110100101010110101100011110110011011010001100101011000122122212221121222221212122211121121112211112121112121221111222221211121111111111111111111111111111", "positions_angstrom": [[3.819, 6.16, 11.852], [5.356, 6.507, 5.87], [5.613, 1.468, 9.14], [4.18, 5.397, 5.709], [1.628, 4.806, 5.637], [1.114, 8.47, 7.804], [4.978, 1.9, 10.573], [4.721, 4.855, 14.866], [8.049, 5.33, 6.082], [6.78, 2.412, 8.535], [3.387, 1.019, 12.54], [6.089, 2.103, 6.018], [2.906, 4.525, 7.933], [1.138, 1.359, 13.353], [0.042, 10.028, 6.005], [7.575, 1.491, 11.691], [5.232, 6.572, 12.487], [6.75, 5.894, 5.277], [2.863, 5.586, 9.188], [5.371, 10.041, 11.665], [1.043, 8.726, 6.212], [5.605, 8.105, 9.758], [2.514, 9.02, 5.653], [9.442, 9.755, 8.338], [0.407, 1.575, 9.591], [4.476, 9.098, 7.556], [2.912, 7.468, 11.473], [7.927, 3.803, 6.59], [1.758, 9.488, 12.551], [8.487, 1.21, 6.787], [0.158, 4.572, 10.314], [1.579, 0.886, 10.544], [0.017, 8.71, 8.962], [10.26, 4.695, 11.85], [3.513, 2.834, 5.996], [1.844, 0.53, 12.1], [8.648, 0.33, 11.385], [0.571, 7.324, 5.551], [4.574, 1.642, 6.369], [4.758, 7.742, 8.39], [4.984, 1.094, 12.005], [9.536, 0.979, 10.171], [6.282, 0.015, 9.243], [5.596, 1.844, 13.3], [0.358, 5.767, 5.99], [0.653, 3.12, 9.888], [0.802, 8.773, 10.374], [5.62, 6.753, 7.453], [9.351, 6.058, 8.516], [1.38, 5.582, 9.9], [9.236, 4.869, 9.57], [4.083, 9.208, 5.975], [3.886, 5.307, 10.436], [10.162, 5.769, 13.061], [9.804, 0.37, 7.209], [9.561, 7.437, 9.265], [4.896, 7.964, 5.251], [0.142, 5.61, 7.611], [4.504, 1.344, 7.974], [7.836, 9.448, 10.95], [2.941, 5.318, 12.955], [0.369, 1.413, 7.914], [4.37, 0.25, 5.552], [3.088, 4.959, 14.522], [9.456, 5.36, 5.255], [0.554, 7.062, 12.575], [3.315, 7.041, 8.556], [1.453, 8.114, 11.732], [6.282, 9.438, 10.438], [8.207, 6.273, 7.402], [3.06, 4.377, 6.31], [7.349, 2.369, 6.999], [3.084, 7.74, 19.071], [9.894, 5.314, 24.693], [6.397, 8.12, 24.748], [8.133, 10.247, 18.308], [1.147, 9.272, 24.317], [9.896, 0.063, 24.694], [8.145, 4.021, 24.322], [9.415, 0.194, 16.683], [1.146, 7.802, 22.927], [1.144, 5.277, 22.735], [2.894, 5.314, 24.689], [10.102, 1.502, 20.989], [6.82, 4.34, 20.217], [2.896, 1.438, 23.219], [6.144, 3.112, 17.531], [8.148, 9.27, 24.322], [6.392, 2.871, 24.749], [6.395, 1.434, 23.224], [1.145, 4.022, 24.317], [8.143, 2.55, 22.935], [4.397, 3.515, 20.146], [2.896, 6.688, 23.219], [6.252, 2.536, 19.441], [4.654, 0.027, 22.736], [4.645, 1.165, 19.034], [2.896, 8.124, 24.744], [4.651, 5.278, 22.737], [4.646, 4.021, 24.319], [2.825, 6.246, 21.037], [1.18, 1.215, 18.744], [0.995, 0.118, 20.632], [8.146, 7.801, 22.933], [9.579, 0.08, 12.64], [7.373, 4.104, 14.914], [8.145, 5.274, 22.739], [0.701, 9.778, 17.577], [0.974, 6.61, 16.883], [5.067, 10.343, 20.518], [4.648, 7.802, 22.931], [9.893, 1.435, 23.221], [9.457, 4.312, 20.12], [6.258, 1.43, 21.143], [1.592, 9.156, 19.424], [4.556, 8.334, 15.253], [8.145, 0.025, 22.739], [4.696, 3.266, 16.279], [6.395, 5.312, 24.696], [9.795, 9.93, 19.219], [2.671, 3.421, 14.863], [10.099, 8.143, 17.092], [1.144, 0.027, 22.735], [10.019, 2.571, 19.144], [9.899, 8.123, 24.745], [4.822, 5.397, 20.588], [4.649, 9.272, 24.319], [1.143, 2.55, 22.928], [0.985, 5.366, 20.575], [3.964, 8.731, 20.496], [8.114, 1.719, 18.888], [9.828, 6.51, 21.107], [6.397, 6.685, 23.222], [4.646, 2.552, 22.929], [9.895, 6.686, 23.22], [6.396, 0.062, 24.698], [2.897, 0.064, 24.687], [10.0, 3.314, 17.282], [2.894, 2.874, 24.743], [4.681, 8.658, 17.893], [2.957, 2.386, 19.238], [1.375, 3.554, 19.895], [9.896, 2.873, 24.746], [2.767, 1.087, 20.99], [5.548, 6.364, 16.909], [9.297, 4.011, 15.591], [0.128, 4.81, 14.301], [9.993, 0.341, 14.618], [8.129, 6.579, 19.054], [6.621, 5.724, 13.659], [8.148, 5.69, 20.432], [2.119, 8.246, 17.175], [6.85, 7.245, 14.948], [9.806, 8.873, 14.525], [8.706, 6.355, 13.514], [9.474, 5.93, 16.353], [1.371, 6.253, 18.787], [2.305, 5.923, 15.562], [2.646, 1.454, 14.72], [5.572, 7.992, 16.541], [6.964, 4.343, 12.293], [1.304, 0.36, 15.757], [6.672, 9.755, 19.532], [8.998, 2.161, 14.493], [7.403, 2.701, 13.243], [6.51, 6.54, 21.127], [3.245, 3.33, 17.554], [4.319, 6.181, 18.926], [7.27, 8.817, 16.818], [8.706, 7.658, 15.538], [4.31, 1.401, 15.706]]}, "structure_after_r2SCAN": {"cell_angstrom": [10.5, 10.5, 30.0], "elements": "Si Si Si O O O O O Si O O O O O O O O O Si O Si O O O Si O O O O O Si O Si O O Si Si O Si Si Si O O O Si O O O Si O O Si O Si Si O O O O O O O O Si O O O Si Si O Si Si Hf O O Hf Hf O Hf O O O O O O Hf O Hf O Hf Hf O O Hf Hf O O O O Hf O O Hf O O O O Hf Hf Hf O Hf O O O O O Hf O O O O O Hf O Hf Hf O Hf O O O Hf O Hf O O O O O Hf O O O O Sn O Sn O Sn Tc O O O O O O O Sn Tc O O O O Sn O O O O Sn O", "tags": "101000110010010110110100101010110101100011110110011011010001100101011000122122212221121222221212122211121121112211112121112121221111222221211121111111111111111111111111111", "positions_angstrom": [[3.882, 6.261, 11.751], [5.356, 6.507, 5.87], [5.616, 1.469, 9.127], [4.18, 5.397, 5.709], [1.628, 4.806, 5.637], [1.114, 8.47, 7.804], [4.988, 1.904, 10.563], [4.842, 4.909, 14.66], [8.049, 5.33, 6.082], [6.78, 2.412, 8.535], [3.45, 1.024, 12.523], [6.089, 2.103, 6.018], [2.906, 4.525, 7.933], [1.155, 1.443, 13.184], [0.042, 10.028, 6.005], [7.556, 1.484, 11.615], [5.285, 6.712, 12.394], [6.75, 5.894, 5.277], [2.878, 5.589, 9.17], [5.434, 10.066, 11.686], [1.043, 8.726, 6.212], [5.584, 8.11, 9.768], [2.514, 9.02, 5.653], [9.442, 9.755, 8.338], [0.443, 1.589, 9.566], [4.476, 9.098, 7.556], [2.949, 7.553, 11.382], [7.927, 3.803, 6.59], [1.795, 9.539, 12.518], [8.487, 1.21, 6.787], [0.18, 4.581, 10.296], [1.659, 0.884, 10.453], [0.017, 8.71, 8.962], [10.261, 4.734, 11.828], [3.513, 2.834, 5.996], [1.907, 0.563, 12.009], [8.644, 0.325, 11.316], [0.571, 7.324, 5.551], [4.574, 1.642, 6.369], [4.758, 7.742, 8.39], [5.057, 1.124, 11.999], [9.578, 0.998, 10.165], [6.275, 0.013, 9.236], [5.65, 1.954, 13.277], [0.358, 5.767, 5.99], [0.687, 3.124, 9.905], [0.794, 8.828, 10.364], [5.62, 6.753, 7.453], [9.351, 6.058, 8.516], [1.409, 5.585, 9.904], [9.252, 4.856, 9.557], [4.083, 9.208, 5.975], [3.952, 5.353, 10.381], [10.166, 5.859, 12.986], [9.804, 0.37, 7.209], [9.578, 7.428, 9.28], [4.896, 7.964, 5.251], [0.142, 5.61, 7.611], [4.504, 1.344, 7.974], [7.851, 9.436, 10.897], [3.004, 5.408, 12.827], [0.369, 1.413, 7.914], [4.37, 0.25, 5.552], [3.193, 5.001, 14.367], [9.456, 5.36, 5.255], [0.592, 7.125, 12.527], [3.315, 7.041, 8.556], [1.488, 8.172, 11.685], [6.285, 9.435, 10.425], [8.207, 6.273, 7.402], [3.06, 4.377, 6.31], [7.349, 2.369, 6.999], [3.344, 8.046, 18.636], [10.189, 5.592, 24.374], [6.692, 8.399, 24.429], [8.255, 10.403, 18.148], [1.442, 9.55, 23.998], [10.191, 0.342, 24.375], [8.44, 4.299, 24.003], [9.462, 0.344, 16.486], [1.441, 8.08, 22.608], [1.439, 5.556, 22.416], [3.189, 5.592, 24.37], [10.418, 1.699, 20.731], [6.999, 4.585, 19.993], [3.191, 1.716, 22.9], [6.392, 3.261, 17.22], [8.443, 9.549, 24.003], [6.688, 3.149, 24.43], [6.69, 1.713, 22.905], [1.44, 4.3, 23.998], [8.438, 2.828, 22.616], [4.558, 3.846, 19.779], [3.191, 6.966, 22.9], [6.445, 2.791, 19.144], [4.949, 0.305, 22.417], [4.86, 1.451, 18.732], [3.192, 8.402, 24.425], [4.946, 5.556, 22.418], [4.941, 4.3, 24.0], [3.116, 6.465, 20.699], [1.43, 1.398, 18.453], [1.317, 0.308, 20.331], [8.441, 8.079, 22.614], [9.55, 0.044, 12.586], [7.391, 4.176, 14.783], [8.44, 5.553, 22.42], [0.774, 9.891, 17.328], [1.062, 6.759, 16.608], [5.207, 10.628, 20.243], [4.943, 8.08, 22.612], [10.188, 1.714, 22.903], [9.456, 4.416, 19.814], [6.476, 1.692, 20.828], [1.706, 9.27, 19.115], [4.963, 9.32, 14.754], [8.44, 0.304, 22.42], [4.961, 3.227, 15.915], [6.69, 5.59, 24.377], [9.975, 10.258, 19.014], [2.814, 3.445, 14.609], [10.12, 8.25, 17.067], [1.439, 0.305, 22.416], [10.212, 2.61, 18.871], [10.194, 8.402, 24.426], [5.083, 5.665, 20.262], [4.944, 9.55, 24.001], [1.438, 2.829, 22.609], [1.348, 5.608, 20.254], [4.022, 9.071, 20.153], [8.267, 1.887, 18.659], [10.096, 6.696, 20.742], [6.692, 6.964, 22.904], [4.941, 2.83, 22.61], [10.19, 6.965, 22.902], [6.691, 0.34, 24.379], [3.192, 0.342, 24.368], [10.155, 3.434, 17.061], [3.189, 3.152, 24.424], [4.699, 9.268, 17.473], [3.162, 2.645, 18.873], [1.505, 3.793, 19.551], [10.191, 3.152, 24.427], [3.055, 1.355, 20.675], [4.745, 7.026, 16.152], [9.309, 4.121, 15.447], [0.171, 4.949, 14.247], [10.029, 0.418, 14.462], [8.412, 6.656, 18.725], [6.637, 5.809, 13.557], [8.442, 5.871, 20.182], [2.179, 8.418, 16.796], [6.848, 7.306, 14.918], [9.921, 8.909, 14.526], [8.699, 6.439, 13.42], [9.491, 6.041, 16.25], [1.686, 6.432, 18.464], [2.389, 5.936, 15.402], [2.706, 1.499, 14.54], [5.511, 8.504, 16.106], [6.991, 4.445, 12.164], [1.339, 0.472, 15.562], [6.793, 9.889, 19.353], [9.063, 2.277, 14.328], [7.475, 2.804, 13.078], [6.913, 6.809, 20.766], [3.564, 3.593, 17.23], [4.825, 6.687, 18.682], [7.32, 8.97, 16.651], [8.704, 7.77, 15.509], [4.294, 1.368, 15.637]]}, "run_times": ["melt and quench of 2 cells with the learned potential PET-MAD, 64 runs (171 atoms): 4,347 to 7,940 s each on 4 vCPUs (AMD EPYC).", "r²SCAN relaxation, 126 runs (171 atoms): 133 to 1,594 s each on 16 vCPUs (AMD EPYC, Intel Xeon).", "HSE06 single point, 4 runs (171 atoms): 742 to 1,314 s each on 16 vCPUs (AMD EPYC)."]}